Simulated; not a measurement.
{"material": "amorphous SiO₂/largely crystalline HfO₂ with an oxide layer of 50% Gd and 50% Sm", "family": "dipole layers between amorphous silica and largely crystalline hafnia", "design": {"dopant": "Sm", "codopant": "Gd", "share": 50}, "added_cations_1e14_per_cm2": {"Gd": 3.63, "Sm": 3.63}, "method": "Learned potentials made this structure. NEP89 quenched the two films, and PET-MAD relaxed them, and then, with every mass set to 25 u, melted the middle of the stack at 5000 K, held it at 3200 K for 4.5 ps, cooled it to 1400 K in 9 ps and then to 100 K, and relaxed it. r²SCAN in VASP at 420 eV (PAW, Γ point, dipole correction) then relaxed it for up to 12 steps, towards 0.12 eV/Å. Atoms tagged 0 stayed where the potentials put them, and those tagged 2 moved as one body. A threshold shift is the vacuum step of a blank, which is the same stack with a layer of HfO₂, less this stack's. The learned potential is poor for open 4f shells, so it melted Y in place of Gd, and only the DFT relaxation tells the two apart. There Gd is trivalent, with its 4f electrons held in the core, so their levels are left out of the gap. The learned potential is poor for open 4f shells, so it melted Y in place of Sm, and only the DFT relaxation tells the two apart. There Sm is trivalent, with its 4f electrons held in the core, so their levels are left out of the gap. Our DFT code has no PAW file of Eu, Gd or Yb with 4f in the core, so VASP calculated these cells. The undoped ones are our DFT code's.", "check_against_measurements": "This method missed its check: for six elements, differences between mean shifts were 0.32 V off, where 0.25 was allowed and predicting no change gives 0.44. That supports a large change's direction, and not its size. The other quantities are unchecked. Measured with Gd alone, in other stacks: about −0.35 V from a cap of unknown dose, though +0.11 V without the gate's silicon overlayer (Caraveo-Frescas et al., Applied Physics Letters, 2012). No measured shift was compared for Sm.", "limits": "There is no silicon channel, gate metal or fixed charge, and the layer was put at the interface by hand. The potentials have no explicit long-range electrostatics. PET-MAD's energies favour large dipoles more than r²SCAN's do, so it probably exaggerates differences between layers. The slab's free faces can set its gap. The melt's height is fixed by an assumed volume for each oxide, which the added thickness mostly repeats.", "note": "This is one small glass. Its step scatters from glass to glass by 0.6 to 1.2 V, depending on the layer, so only the mean of many is a prediction. A state's shares are of its weight inside VASP's PAW spheres, and another division would give other shares.", "caution": "Some of these results are doubtful; see the notes after them.", "zero_of_the_shifts": "The blank only adds HfO₂ to HfO₂, which should shift nothing, yet its vacuum step lies 0.26 ± 0.05 V from that of the stack with no layer, for an unknown cause. So the zero of these shifts is unsure by about that much, and those from the blank were mostly more negative than the measured ones.", "threshold_shift_of_all_cells_V": {"mean": -0.564, "standard_error": 0.083, "cells": 127, "mean_from_the_stack_with_no_layer": -0.296}, "r2SCAN": {"vacuum_step_hafnia_less_silica_eV": -0.912, "slab_gap_eV": 4.39, "highest_filled_state_shares": {"O": 0.95, "Si": 0.0, "Hf": 0.05, "Gd": 0.0, "Sm": 0.0}, "lowest_empty_state_shares": {"O": 0.18, "Si": 0.01, "Hf": 0.52, "Gd": 0.11, "Sm": 0.17}, "threshold_shift_V": -0.79, "largest_force_left_eV_per_angstrom": 0.264, "dopants": {"Gd": {"effective_coordination_number": 4.94, "oxygen_bond_angstrom": 2.274, "share_of_its_oxygens_on_Si": 0.53, "share_of_its_oxygens_on_Hf": 0.53}, "Sm": {"effective_coordination_number": 5.39, "oxygen_bond_angstrom": 2.334, "share_of_its_oxygens_on_Si": 0.5, "share_of_its_oxygens_on_Hf": 0.6}}, "Si_O_Si_bridges": 41, "oxygens_on_one_Si": 14, "O_O_bonds": 0}, "structure_from_the_learned_potentials": {"cell_angstrom": [10.5, 10.5, 29.0], "elements": "O O O O O Si Si Si Si O Si Si O O O O O O O O Si Si O O Si Si O O O O Si O O Si Si O O Si O O Si Si Si Si O Si O O O O O O Si Si O O O Si O O O O O Si O O O O O Si O O Hf O Hf Hf Hf Hf O O O O O O O O O O O Hf O O O O O O O O O O O O O O Hf Hf Hf O O O O O Hf Hf Hf O O O O O Hf Hf Hf Hf Hf Hf O Hf O Hf Hf O O O O O Hf Hf O O Hf O O O Gd Sm Sm O O Gd Gd O O O O O O O O Sm Gd O O Sm", "tags": "01101001111001001110010101100011110000111111101110000111000000000011100122111121112121122122212112121221121221212121121212212222112211112122211211111111111111111111", "positions_angstrom": [[1.5, 6.109, 8.457], [8.371, 0.685, 12.233], [0.08, 9.879, 11.572], [9.453, 1.032, 5.13], [10.139, 7.37, 12.315], [4.208, 8.184, 6.135], [9.647, 2.476, 5.925], [0.13, 3.374, 12.972], [0.518, 8.33, 11.387], [3.618, 9.369, 10.24], [6.991, 4.3, 9.354], [3.072, 6.487, 8.324], [7.533, 4.379, 7.826], [4.018, 4.79, 13.668], [8.498, 3.562, 5.512], [2.8, 2.696, 7.449], [2.261, 1.57, 9.775], [0.616, 3.595, 9.864], [6.421, 1.438, 18.233], [9.347, 2.106, 7.488], [7.524, 4.675, 6.24], [9.781, 4.371, 10.379], [7.769, 8.031, 7.569], [5.634, 0.361, 11.007], [6.704, 9.218, 7.599], [0.122, 6.821, 8.795], [9.947, 4.47, 12.004], [3.265, 4.152, 5.365], [8.193, 6.123, 5.856], [9.105, 8.671, 5.329], [1.65, 2.697, 10.745], [8.24, 8.946, 10.774], [9.136, 0.663, 9.664], [8.936, 7.241, 13.413], [9.963, 10.041, 5.642], [0.976, 9.902, 5.122], [5.645, 8.907, 6.414], [2.952, 1.328, 8.314], [8.712, 8.633, 14.253], [0.742, 2.189, 12.03], [9.103, 3.025, 15.589], [3.454, 7.936, 10.976], [9.062, 10.266, 11.058], [2.953, 3.645, 13.179], [9.675, 5.768, 9.585], [2.338, 2.895, 5.893], [1.409, 4.115, 13.75], [3.55, 6.762, 9.854], [6.684, 5.772, 9.846], [3.351, 7.867, 7.488], [0.69, 3.065, 5.76], [9.98, 10.101, 7.264], [4.397, 5.188, 6.003], [4.903, 10.23, 9.75], [5.9, 9.103, 9.037], [3.354, 2.29, 13.886], [5.934, 4.643, 5.8], [2.359, 10.478, 5.737], [3.961, 5.355, 7.571], [3.424, 9.337, 5.315], [2.252, 0.192, 7.369], [2.692, 1.472, 5.142], [4.458, 0.77, 8.577], [8.807, 7.499, 6.462], [10.143, 7.243, 7.325], [4.354, 6.725, 5.388], [0.387, 8.052, 9.789], [8.339, 3.641, 10.207], [5.936, 3.19, 9.791], [9.003, 0.622, 8.045], [7.481, 0.161, 7.616], [2.06, 7.99, 11.8], [3.979, 4.984, 23.449], [5.129, 3.233, 23.874], [7.999, 8.515, 19.712], [7.847, 1.437, 19.706], [5.682, 3.892, 14.751], [2.673, 9.0, 16.309], [10.379, 3.242, 23.878], [1.659, 10.226, 20.297], [7.52, 6.804, 12.784], [6.984, 5.128, 18.056], [2.687, 3.24, 23.825], [1.534, 6.624, 20.279], [5.45, 4.984, 22.06], [9.305, 6.929, 19.574], [4.383, 5.11, 18.21], [5.448, 8.486, 22.058], [10.376, 10.241, 23.873], [5.545, 10.13, 17.665], [7.934, 10.24, 23.823], [7.976, 8.49, 21.866], [5.45, 1.487, 22.055], [3.824, 9.179, 14.594], [2.684, 10.237, 23.82], [0.877, 9.951, 16.219], [5.059, 2.988, 16.318], [2.728, 1.492, 21.865], [6.847, 8.39, 18.031], [2.726, 8.491, 21.861], [1.754, 8.531, 18.23], [5.126, 10.236, 23.87], [5.124, 6.734, 23.873], [3.863, 0.199, 16.701], [5.469, 6.775, 18.582], [1.314, 10.242, 22.347], [2.618, 1.517, 19.725], [7.977, 4.988, 21.868], [10.375, 6.738, 23.874], [4.109, 10.413, 19.364], [7.932, 6.743, 23.824], [1.649, 3.326, 20.257], [6.568, 3.236, 22.348], [10.432, 0.566, 17.52], [1.318, 3.243, 22.35], [1.439, 1.526, 18.148], [9.182, 2.698, 19.097], [7.979, 1.492, 21.867], [4.318, 8.308, 17.682], [7.936, 3.24, 23.825], [2.795, 4.966, 19.632], [3.977, 8.485, 23.446], [9.227, 8.489, 23.451], [0.526, 6.998, 18.553], [6.564, 6.736, 22.349], [9.23, 4.988, 23.452], [2.683, 6.741, 23.816], [3.982, 1.486, 23.449], [5.962, 5.901, 15.244], [5.582, 3.411, 18.258], [6.565, 10.237, 22.348], [0.199, 8.491, 22.061], [4.024, 6.91, 19.939], [1.578, 5.385, 18.016], [6.851, 10.132, 20.246], [9.135, 10.216, 18.879], [9.231, 1.491, 23.452], [3.06, 8.751, 19.772], [0.2, 1.495, 22.062], [2.728, 4.986, 21.863], [1.313, 6.74, 22.345], [6.73, 6.878, 20.192], [6.777, 3.24, 20.134], [0.198, 4.99, 22.059], [4.592, 0.739, 14.725], [4.348, 7.071, 14.184], [6.698, 7.514, 10.945], [4.014, 2.969, 19.375], [9.472, 6.066, 14.43], [0.87, 5.629, 15.663], [6.769, 2.087, 11.433], [7.64, 3.734, 15.484], [2.517, 7.094, 15.509], [2.804, 3.562, 11.539], [4.655, 7.635, 12.023], [9.607, 2.743, 14.039], [6.176, 2.306, 13.573], [9.971, 6.81, 16.889], [9.975, 4.078, 16.38], [8.066, 5.907, 16.135], [8.189, 0.133, 14.456], [9.144, 1.474, 16.15], [6.416, 10.421, 15.751], [8.466, 4.724, 19.711]]}, "structure_after_r2SCAN": {"cell_angstrom": [10.5, 10.5, 29.0], "elements": "O O O O O Si Si Si Si O Si Si O O O O O O O O Si Si O O Si Si O O O O Si O O Si Si O O Si O O Si Si Si Si O Si O O O O O O Si Si O O O Si O O O O O Si O O O O O Si O O Hf O Hf Hf Hf Hf O O O O O O O O O O O Hf O O O O O O O O O O O O O O Hf Hf Hf O O O O O Hf Hf Hf O O O O O Hf Hf Hf Hf Hf Hf O Hf O Hf Hf O O O O O Hf Hf O O Hf O O O Gd Sm Sm O O Gd Gd O O O O O O O O Sm Gd O O Sm", "tags": "01101001111001001110010101100011110000111111101110000111000000000011100122111121112121122122212112121221121221212121121212212222112211112122211211111111111111111111", "positions_angstrom": [[1.5, 6.109, 8.457], [8.511, 0.583, 12.329], [0.209, 9.911, 11.554], [9.453, 1.032, 5.13], [10.253, 7.404, 12.272], [4.208, 8.184, 6.135], [9.647, 2.476, 5.925], [0.225, 3.545, 12.889], [0.635, 8.36, 11.353], [3.605, 9.415, 10.196], [6.926, 4.212, 9.305], [3.072, 6.487, 8.324], [7.533, 4.379, 7.826], [4.091, 4.933, 13.503], [8.498, 3.562, 5.512], [2.8, 2.696, 7.449], [2.22, 1.581, 9.743], [0.578, 3.643, 9.742], [6.581, 1.416, 17.869], [9.347, 2.106, 7.488], [7.524, 4.675, 6.24], [9.766, 4.435, 10.298], [7.769, 8.031, 7.569], [5.662, 0.34, 11.037], [6.704, 9.218, 7.599], [0.148, 6.869, 8.79], [9.988, 4.579, 11.901], [3.265, 4.152, 5.365], [8.193, 6.123, 5.856], [9.105, 8.671, 5.329], [1.646, 2.784, 10.639], [8.403, 8.921, 10.729], [9.133, 0.694, 9.682], [9.039, 6.977, 13.248], [9.963, 10.041, 5.642], [0.976, 9.902, 5.122], [5.645, 8.907, 6.414], [2.952, 1.328, 8.314], [8.592, 8.214, 14.263], [0.758, 2.318, 11.948], [9.125, 3.253, 15.525], [3.518, 7.981, 10.927], [9.171, 10.259, 11.066], [3.055, 3.78, 12.977], [9.633, 5.869, 9.566], [2.338, 2.895, 5.893], [1.544, 4.307, 13.538], [3.574, 6.785, 9.835], [6.433, 5.642, 9.751], [3.351, 7.867, 7.488], [0.69, 3.065, 5.76], [9.98, 10.101, 7.264], [4.397, 5.188, 6.003], [4.919, 10.258, 9.76], [5.912, 9.128, 9.033], [3.328, 2.386, 13.664], [5.934, 4.643, 5.8], [2.359, 10.478, 5.737], [3.961, 5.355, 7.571], [3.424, 9.337, 5.315], [2.252, 0.192, 7.369], [2.692, 1.472, 5.142], [4.458, 0.77, 8.577], [8.807, 7.499, 6.462], [10.143, 7.243, 7.325], [4.354, 6.725, 5.388], [0.499, 8.1, 9.756], [8.323, 3.709, 10.179], [5.991, 2.98, 9.654], [9.003, 0.622, 8.045], [7.481, 0.161, 7.616], [2.156, 7.984, 11.801], [4.281, 4.972, 23.022], [5.431, 3.221, 23.447], [8.231, 8.438, 19.291], [7.981, 1.318, 19.326], [5.824, 4.162, 14.568], [2.405, 9.399, 15.855], [10.681, 3.23, 23.451], [1.937, 10.219, 19.892], [7.7, 6.464, 12.534], [7.169, 5.077, 17.801], [2.989, 3.228, 23.398], [1.809, 6.704, 19.874], [5.752, 4.972, 21.633], [9.564, 6.919, 19.128], [4.569, 5.069, 17.842], [5.751, 8.474, 21.63], [10.678, 10.229, 23.446], [5.678, 10.098, 17.302], [8.236, 10.228, 23.396], [8.278, 8.477, 21.439], [5.752, 1.475, 21.628], [3.633, 9.506, 14.238], [2.986, 10.225, 23.393], [0.532, 10.212, 15.736], [5.221, 3.027, 16.003], [3.03, 1.48, 21.438], [7.211, 8.198, 17.546], [3.029, 8.479, 21.434], [2.021, 8.709, 17.79], [5.428, 10.224, 23.443], [5.426, 6.722, 23.446], [4.007, 0.214, 16.42], [5.692, 6.712, 18.22], [1.617, 10.23, 21.92], [2.905, 1.498, 19.329], [8.28, 4.976, 21.441], [10.677, 6.726, 23.447], [4.369, 10.46, 19.049], [8.234, 6.73, 23.396], [1.876, 3.326, 19.829], [6.87, 3.224, 21.921], [10.461, 0.889, 17.406], [1.62, 3.23, 21.922], [1.766, 1.441, 17.716], [9.543, 2.334, 18.644], [8.281, 1.48, 21.44], [4.638, 8.337, 17.541], [8.238, 3.228, 23.398], [3.034, 4.987, 19.25], [4.279, 8.473, 23.019], [9.529, 8.477, 23.024], [0.81, 7.165, 18.19], [6.866, 6.724, 21.922], [9.532, 4.976, 23.025], [2.985, 6.729, 23.389], [4.284, 1.474, 23.022], [5.948, 6.14, 15.238], [5.813, 3.403, 17.926], [6.868, 10.225, 21.921], [0.501, 8.479, 21.634], [4.247, 6.836, 19.578], [1.763, 5.476, 17.678], [7.054, 10.066, 19.81], [9.31, 10.145, 18.519], [9.533, 1.479, 23.025], [3.365, 8.748, 19.349], [0.502, 1.483, 21.635], [3.03, 4.974, 21.436], [1.615, 6.728, 21.918], [6.944, 6.918, 19.809], [7.138, 3.173, 19.714], [0.5, 4.978, 21.632], [4.757, 0.95, 14.426], [4.346, 7.324, 14.119], [6.783, 7.444, 10.799], [4.289, 2.982, 19.09], [9.66, 5.858, 14.255], [1.06, 5.633, 15.483], [6.926, 2.044, 11.373], [7.716, 3.982, 15.228], [2.427, 7.432, 15.309], [2.831, 3.684, 11.341], [4.77, 7.744, 11.919], [9.845, 2.964, 14.074], [6.121, 2.65, 13.294], [10.308, 7.113, 16.518], [9.887, 4.273, 16.52], [8.205, 6.36, 15.993], [8.669, -0.126, 14.539], [9.1, 1.693, 16.049], [6.61, 10.36, 15.449], [8.942, 4.591, 19.19]]}, "notes_on_the_results": {"known_limit": "Where our DFT code holds a lanthanide's 4f shell in the core, it uses pslibrary's PAW files with an added f projector. That projector was set by agreement with VASP, so a repeat in VASP isn't wholly independent. "}, "run_times": ["melt and quench of 2 cells with the learned potential PET-MAD, 64 runs (164 atoms): 3,923 to 6,856 s each on 4 vCPUs (AMD EPYC).", "r²SCAN relaxation in VASP, 127 runs (164 atoms): 1,276 to 7,498 s each on 16 vCPUs (AMD EPYC, Intel Xeon).", "HSE06 single point in VASP, 4 runs (164 atoms): 1,474 to 2,266 s each on 16 vCPUs (AMD EPYC)."]}